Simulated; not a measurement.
{"series": "added Br, on bare RuAl(110)", "what_changes": "the coverage", "about": "These values are gathered from the members' own records, and the series may have further members that aren't given here. A pair of members is compared in the methods that have both. The methods disagree on it if two put it in opposite orders, each by more than any stated margin, and it's otherwise too close to tell if one is within that margin. Signs are counted likewise. A percentage is null where the mean size is within the margin. Agreement between methods doesn't show that they're right.", "quantities": [{"quantity": "the mean energy of 1/2 Br₂(g) → Br(surface), in eV", "methods_and_checks": ["r²SCAN+rVV10, on the lowest structures that a search on learned potentials and DFT's relaxations found. A mean or a change counts from the starting surface. RPBE and rev-vdW-DF2 are single points on the r²SCAN+rVV10 structures and lattice, and of those only rev-vdW-DF2 has dispersion. The cell keeps the untreated lattice, so a modified layer can be strained. Energies have no zero-point, thermal or spin–orbit terms, and none is a barrier. Against measurements, r²SCAN+rVV10 overbound atoms on metals by a mean 12% of their bonds (28% for halogens), where RPBE erred by 5%, and its shifts of levels were off by 38%. Both missed our marks."], "members": [{"member": "1.0 per nm², or 1/8 for each (1×1) cell of the unreconstructed face", "note": "The added atoms lie on the surface, and break none of its back bonds. Its own record lists a doubt.", "r²SCAN+rVV10": -2.35, "RPBE": -1.72, "rev-vdW-DF2": -2.16}, {"member": "4.0 per nm², or 1/2 for each (1×1) cell of the unreconstructed face", "note": "The added atoms lie on the surface, and break none of its back bonds. Its own record lists a doubt.", "r²SCAN+rVV10": -2.42, "RPBE": -1.67, "rev-vdW-DF2": -2.15}, {"member": "8.0 per nm², or 1 for each (1×1) cell of the unreconstructed face", "note": "The added atoms lie on the surface, and break none of its back bonds. Its own record lists a doubt.", "r²SCAN+rVV10": -2.25, "RPBE": -1.42, "rev-vdW-DF2": -1.97}, {"member": "12.0 per nm², or 3/2 for each (1×1) cell of the unreconstructed face", "note": "Back bonds broken in the cell: 6. Added atoms that lie beneath a neighbour: 1. Atoms other than H, N, O, S and halogens that lie over 1.2 Å from the starting places that they best match: 1 Al (up to 5.2 Å; 1 lifted by over 1.5 Å, and at most 4.8). Its own record lists a doubt.", "r²SCAN+rVV10": -1.81, "RPBE": -1.12, "rev-vdW-DF2": -1.6}, {"member": "16.0 per nm², or 2 for each (1×1) cell of the unreconstructed face", "note": "Back bonds broken in the cell: 33. Added atoms that lie beneath a neighbour: 5. Atoms other than H, N, O, S and halogens that lie over 1.2 Å from the starting places that they best match: 4 Al (up to 6.9 Å; 4 lifted by over 1.5 Å, and at most 6.4) and 4 Ru (up to 2.5 Å). With so many moved, another matching of the atoms could give far fewer broken and new bonds. New bonds among the surface's own atoms: 13 Ru–Ru. Its own record lists a doubt.", "r²SCAN+rVV10": -1.66, "RPBE": -1.14, "rev-vdW-DF2": -1.51}], "agreement": {"margin": 0.03, "all methods": {"on_each_member's_sign": {"agree": 5, "disagree": 0}, "on_each_pair's_order": {"agree": 8, "disagree": 1, "too_close_to_tell": 1}}, "RPBE against r²SCAN+rVV10": {"on_each_member's_sign": {"agree": 5, "disagree": 0}, "on_each_pair's_order": {"agree": 8, "disagree": 1, "too_close_to_tell": 1}, "mean_difference": 0.684, "mean_absolute_difference_as_percent_of_the_mean_size": 32.6, "mean_absolute_difference_in_changes_between_members_as_percent_of_their_mean_size": 35.9}, "rev-vdW-DF2 against r²SCAN+rVV10": {"on_each_member's_sign": {"agree": 5, "disagree": 0}, "on_each_pair's_order": {"agree": 9, "disagree": 0, "too_close_to_tell": 1}, "mean_difference": 0.22, "mean_absolute_difference_as_percent_of_the_mean_size": 10.5, "mean_absolute_difference_in_changes_between_members_as_percent_of_their_mean_size": 16.5}}}, {"quantity": "the change of the work function, in eV", "methods_and_checks": [{"for": ["1.0 per nm², or 1/8 for each (1×1) cell of the unreconstructed face", "4.0 per nm², or 1/2 for each (1×1) cell of the unreconstructed face", "8.0 per nm², or 1 for each (1×1) cell of the unreconstructed face"], "about": "r²SCAN+rVV10, on the lowest structures that a search on learned potentials and DFT's relaxations found. A mean or a change counts from the starting surface. RPBE and rev-vdW-DF2 are single points on the r²SCAN+rVV10 structures and lattice, and of those only rev-vdW-DF2 has dispersion. The cell keeps the untreated lattice, so a modified layer can be strained. Energies have no zero-point, thermal or spin–orbit terms, and none is a barrier. Against measurements, r²SCAN+rVV10 overbound atoms on metals by a mean 12% of their bonds (28% for halogens), where RPBE erred by 5%, and its shifts of levels were off by 38%. Both missed our marks."}, {"for": ["12.0 per nm², or 3/2 for each (1×1) cell of the unreconstructed face", "16.0 per nm², or 2 for each (1×1) cell of the unreconstructed face"], "about": "r²SCAN+rVV10, on the lowest structures that a search on learned potentials and DFT's relaxations found. A mean or a change counts from the starting surface. RPBE and rev-vdW-DF2 are single points on the r²SCAN+rVV10 structures and lattice, and of those only rev-vdW-DF2 has dispersion. The cell keeps the untreated lattice, so a modified layer can be strained. Energies have no zero-point, thermal or spin–orbit terms, and none is a barrier. Against measurements, r²SCAN+rVV10 overbound atoms on metals by a mean 12% of their bonds (28% for halogens), where RPBE erred by 5%, and its shifts of levels were off by 38%. Both missed our marks. A rebuilt layer's shift of levels depends on the structure that its search ended in, which all the methods share. In 76 such layers a second search moved it by a mean 22% (0.24 eV) in r²SCAN+rVV10, and by up to 2 eV, with a change of sign. It moved 78 plain overlayers' shifts by a mean 4%, and seven of those by 0.05 to 0.5 eV."}], "members": [{"member": "1.0 per nm², or 1/8 for each (1×1) cell of the unreconstructed face", "note": "Its own record lists a doubt.", "r²SCAN+rVV10": 0.06, "RPBE": 0.07, "rev-vdW-DF2": 0.05}, {"member": "4.0 per nm², or 1/2 for each (1×1) cell of the unreconstructed face", "note": "Its own record lists a doubt.", "r²SCAN+rVV10": 0.06, "RPBE": 0.05, "rev-vdW-DF2": -0.01}, {"member": "8.0 per nm², or 1 for each (1×1) cell of the unreconstructed face", "note": "Its own record lists a doubt.", "r²SCAN+rVV10": -0.18, "RPBE": -0.2, "rev-vdW-DF2": -0.23}, {"member": "12.0 per nm², or 3/2 for each (1×1) cell of the unreconstructed face", "note": "Its own record lists a doubt.", "r²SCAN+rVV10": 1.58, "RPBE": 1.49, "rev-vdW-DF2": 1.39}, {"member": "16.0 per nm², or 2 for each (1×1) cell of the unreconstructed face", "note": "Its own record lists a doubt.", "r²SCAN+rVV10": 1.11, "RPBE": 1.11, "rev-vdW-DF2": 1.0}], "agreement": {"margin": 0.03, "all methods": {"on_each_member's_sign": {"agree": 4, "disagree": 0, "too_close_to_tell": 1}, "on_each_pair's_order": {"agree": 9, "disagree": 0, "too_close_to_tell": 1}}, "RPBE against r²SCAN+rVV10": {"on_each_member's_sign": {"agree": 5, "disagree": 0}, "on_each_pair's_order": {"agree": 9, "disagree": 0, "too_close_to_tell": 1}, "mean_difference": -0.022, "mean_absolute_difference_as_percent_of_the_mean_size": 4.3, "mean_absolute_difference_in_changes_between_members_as_percent_of_their_mean_size": 4.8}, "rev-vdW-DF2 against r²SCAN+rVV10": {"on_each_member's_sign": {"agree": 4, "disagree": 0, "too_close_to_tell": 1}, "on_each_pair's_order": {"agree": 9, "disagree": 0, "too_close_to_tell": 1}, "mean_difference": -0.086, "mean_absolute_difference_as_percent_of_the_mean_size": 14.4, "mean_absolute_difference_in_changes_between_members_as_percent_of_their_mean_size": 9.2}}}, {"quantity": "the energy to take off Ru(g), in eV", "methods_and_checks": ["r²SCAN+rVV10. Each value is one local removal from the lowest structure that a search found, with ligands from within 5 Å. What stays behind was only relaxed, so a value is an upper bound, and can jump by several eV between members with the atom that was within reach and how well its hole heals. All the methods share those structures, so their agreement doesn't make such a jump a trend in etching. None has been checked against a measurement. RPBE and rev-vdW-DF2 are single points on the r²SCAN+rVV10 structures and lattice, and of those only rev-vdW-DF2 has dispersion. The cell keeps the untreated lattice, so a modified layer can be strained. Energies have no zero-point, thermal or spin–orbit terms, and none is a barrier."], "members": [{"member": "1.0 per nm², or 1/8 for each (1×1) cell of the unreconstructed face", "note": "Bonds cut: 6 Al–Ru and 1 Ru–Br. Its own record lists a doubt.", "r²SCAN+rVV10": 7.24, "RPBE": 6.57, "rev-vdW-DF2": 7.63}, {"member": "4.0 per nm², or 1/2 for each (1×1) cell of the unreconstructed face", "note": "Bonds cut: 6 Al–Ru and 1 Ru–Br. Its own record lists a doubt.", "r²SCAN+rVV10": 7.23, "RPBE": 6.47, "rev-vdW-DF2": 7.54}, {"member": "8.0 per nm², or 1 for each (1×1) cell of the unreconstructed face", "note": "Bonds cut: 6 Al–Ru and 2 Ru–Br. Its own record lists a doubt.", "r²SCAN+rVV10": 6.92, "RPBE": 6.05, "rev-vdW-DF2": 7.21}, {"member": "16.0 per nm², or 2 for each (1×1) cell of the unreconstructed face", "note": "Bonds cut: 4 Ru–Ru and 2 Ru–Br. Its own record lists a doubt.", "r²SCAN+rVV10": 7.28, "RPBE": 6.48, "rev-vdW-DF2": 7.76}], "agreement": {"margin": 0.03, "all methods": {"on_each_member's_sign": {"agree": 4, "disagree": 0}, "on_each_pair's_order": {"agree": 3, "disagree": 1, "too_close_to_tell": 2}}, "RPBE against r²SCAN+rVV10": {"on_each_member's_sign": {"agree": 4, "disagree": 0}, "on_each_pair's_order": {"agree": 3, "disagree": 1, "too_close_to_tell": 2}, "mean_difference": -0.775, "mean_absolute_difference_as_percent_of_the_mean_size": 10.8, "mean_absolute_difference_in_changes_between_members_as_percent_of_their_mean_size": 58.7}, "rev-vdW-DF2 against r²SCAN+rVV10": {"on_each_member's_sign": {"agree": 4, "disagree": 0}, "on_each_pair's_order": {"agree": 5, "disagree": 0, "too_close_to_tell": 1}, "mean_difference": 0.367, "mean_absolute_difference_as_percent_of_the_mean_size": 5.1, "mean_absolute_difference_in_changes_between_members_as_percent_of_their_mean_size": 59.6}}}, {"quantity": "the energy to take off AlBr₃(g), in eV", "methods_and_checks": ["r²SCAN+rVV10. Each value is one local removal from the lowest structure that a search found, with ligands from within 5 Å. What stays behind was only relaxed, so a value is an upper bound, and can jump by several eV between members with the atom that was within reach and how well its hole heals. All the methods share those structures, so their agreement doesn't make such a jump a trend in etching. None has been checked against a measurement. RPBE and rev-vdW-DF2 are single points on the r²SCAN+rVV10 structures and lattice, and of those only rev-vdW-DF2 has dispersion. The cell keeps the untreated lattice, so a modified layer can be strained. Energies have no zero-point, thermal or spin–orbit terms, and none is a barrier."], "members": [{"member": "4.0 per nm², or 1/2 for each (1×1) cell of the unreconstructed face", "note": "Bonds cut: 6 Al–Ru, 6 Ru–Br and 2 Al–Br. It had 1 of its 3 ligands, and took 2 from other atoms. Its own record lists a doubt.", "r²SCAN+rVV10": 5.72, "RPBE": 3.7, "rev-vdW-DF2": 5.42}, {"member": "8.0 per nm², or 1 for each (1×1) cell of the unreconstructed face", "note": "Bonds cut: 6 Al–Ru, 6 Ru–Br and 2 Al–Br. It had 1 of its 3 ligands, and took 2 from other atoms. Its own record lists a doubt.", "r²SCAN+rVV10": 4.75, "RPBE": 1.97, "rev-vdW-DF2": 4.08}, {"member": "12.0 per nm², or 3/2 for each (1×1) cell of the unreconstructed face", "note": "Bonds cut: 1 Al–Br. It had 3 of its 3 ligands already. Its own record lists a doubt.", "r²SCAN+rVV10": 0.99, "RPBE": 0.08, "rev-vdW-DF2": 0.87}, {"member": "16.0 per nm², or 2 for each (1×1) cell of the unreconstructed face", "note": "Bonds cut: 1 Al–Br. It had 3 of its 3 ligands already. Its own record lists a doubt.", "r²SCAN+rVV10": 1.24, "RPBE": -0.04, "rev-vdW-DF2": 1.12}], "agreement": {"margin": 0.03, "all methods": {"on_each_member's_sign": {"agree": 3, "disagree": 1}, "on_each_pair's_order": {"agree": 5, "disagree": 1}}, "RPBE against r²SCAN+rVV10": {"on_each_member's_sign": {"agree": 3, "disagree": 1}, "on_each_pair's_order": {"agree": 5, "disagree": 1}, "mean_difference": -1.75, "mean_absolute_difference_as_percent_of_the_mean_size": 55.0, "mean_absolute_difference_in_changes_between_members_as_percent_of_their_mean_size": 35.9}, "rev-vdW-DF2 against r²SCAN+rVV10": {"on_each_member's_sign": {"agree": 4, "disagree": 0}, "on_each_pair's_order": {"agree": 6, "disagree": 0}, "mean_difference": -0.302, "mean_absolute_difference_as_percent_of_the_mean_size": 9.5, "mean_absolute_difference_in_changes_between_members_as_percent_of_their_mean_size": 10.3}}}, {"quantity": "the energy to take off RuBr₄(g), in eV", "methods_and_checks": ["r²SCAN+rVV10. Each value is one local removal from the lowest structure that a search found, with ligands from within 5 Å. What stays behind was only relaxed, so a value is an upper bound, and can jump by several eV between members with the atom that was within reach and how well its hole heals. All the methods share those structures, so their agreement doesn't make such a jump a trend in etching. None has been checked against a measurement. RPBE and rev-vdW-DF2 are single points on the r²SCAN+rVV10 structures and lattice, and of those only rev-vdW-DF2 has dispersion. The cell keeps the untreated lattice, so a modified layer can be strained. Energies have no zero-point, thermal or spin–orbit terms, and none is a barrier."], "members": [{"member": "8.0 per nm², or 1 for each (1×1) cell of the unreconstructed face", "note": "Bonds cut: 6 Ru–Br, 4 Al–Br and 6 Al–Ru. It had 2 of its 4 ligands, and took 2 from other atoms. With the rest in its lowest known form it would be 7.83 eV in r²SCAN+rVV10, by a run with a doubt. Its own record lists a doubt.", "r²SCAN+rVV10": 8.19, "RPBE": 4.5, "rev-vdW-DF2": 7.12}, {"member": "12.0 per nm², or 3/2 for each (1×1) cell of the unreconstructed face", "note": "Bonds cut: 4 Al–Ru, 1 Ru–Ru, 4 Ru–Br and 3 Al–Br. It had 2 of its 4 ligands, and took 2 from other atoms. With the rest in its lowest known form it would be 2.93 eV in r²SCAN+rVV10, by a run with a doubt. Its own record lists a doubt.", "r²SCAN+rVV10": 5.67, "RPBE": 2.65, "rev-vdW-DF2": 5.14}, {"member": "16.0 per nm², or 2 for each (1×1) cell of the unreconstructed face", "note": "Bonds cut: 4 Ru–Ru, 4 Al–Br and 3 Ru–Br. It had 1 of its 4 ligands, and took 3 from other atoms. With the rest in its lowest known form it would be 5.96 eV in r²SCAN+rVV10, by a run with a doubt. Its own record lists a doubt.", "r²SCAN+rVV10": 7.03, "RPBE": 5.16, "rev-vdW-DF2": 6.9}], "agreement": {"margin": 0.03, "all methods": {"on_each_member's_sign": {"agree": 3, "disagree": 0}, "on_each_pair's_order": {"agree": 2, "disagree": 1}}, "RPBE against r²SCAN+rVV10": {"on_each_member's_sign": {"agree": 3, "disagree": 0}, "on_each_pair's_order": {"agree": 2, "disagree": 1}, "mean_difference": -2.86, "mean_absolute_difference_as_percent_of_the_mean_size": 41.1, "mean_absolute_difference_in_changes_between_members_as_percent_of_their_mean_size": 72.2}, "rev-vdW-DF2 against r²SCAN+rVV10": {"on_each_member's_sign": {"agree": 3, "disagree": 0}, "on_each_pair's_order": {"agree": 3, "disagree": 0}, "mean_difference": -0.577, "mean_absolute_difference_as_percent_of_the_mean_size": 8.3, "mean_absolute_difference_in_changes_between_members_as_percent_of_their_mean_size": 37.3}}}]}